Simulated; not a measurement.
{"formula": "Pt3AuB", "space_group": "C2/m", "property": "Bader charges", "method": {"name": "r²SCAN, with Bader's analysis of the density", "program": "our DFT code", "known_error": "In our tests on over 100 crystals, our DFT code's and VASP's mean charges of an element differed by 0.01 e in the median, and by about 0.3 e at most, in perchlorates, where our DFT code's match a calculation with all the electrons."}, "notes": ["A Bader charge is not an oxidation state: in a salt it's usually smaller, and in an alloy it also counts how the atoms share the space.", "Our own script averages the atoms' charges, and gives any maximum of the density on a bond between two like atoms of a non-metal or metalloid to those atoms.", "Electrons between the atoms, as in an electride, count as an atom's unless the density has a maximum there.", "The values leave out spin–orbit coupling."], "values": {"mean_charges_e": {"Pt": -0.19, "Au": 0.04, "B": 0.53}, "mean_basin_volumes_Å3": {"Pt": 16.6, "Au": 17.7, "B": 5.7}}, "structure": {"cell": {"a": 5.595, "b": 9.791, "c": 5.509, "beta": 104.45}, "sites": [["Pt", "4i", 0.0617, 0, 0.2673], ["Pt", "8j", 0.1845, 0.2499, 0.7337], ["Au", "4i", 0.4361, 0, 0.736], ["B", "4g", 0, 0.1645, 0]], "relaxed_in": "r²SCAN", "starting_structure": "a calculated one from the Alexandria database"}, "ground_state": {"method": "r²SCAN", "program": "our DFT code", "energy_above_hull_meV_per_atom": 0, "magnetic_order": "none"}, "run_times": {"this_property": ["Our DFT code, r²SCAN single point with Bader charges (10 atoms, 600 k-points): 25 s on 16 vCPUs (Intel Xeon)."]}}